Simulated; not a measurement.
{"formula": "Sr2CaP2", "space_group": "Cmc2_1", "property": "lattice thermal conductivity", "of": {"temperature_K": 300}, "method": {"name": "the phonons' Boltzmann equation with three-phonon, four-phonon and isotope scattering, and wave-like tunnelling between branches, on forces from r²SCAN+rVV10", "program": "The DFT code, phono3py 4.13 and FourPhonon 1.3, with our own scripts for the force constants", "known_error": "In our test of r²SCAN near 300 K on 44 crystals that are bonded in three dimensions, it lay typically 13% above single crystals' measured values and 50% above polycrystals', and one in ten was off by a factor of 2."}, "notes": ["Sr and Ca are ordered here on sites with like surroundings, over which a real sample may mix them at random. The conductivity is the ordered model's. Scattering by disorder is left out, so the disordered alloy's may be several times lower, above all where it mixes unlike masses.", "The conductivity is a mean over directions, for the perfect lattice as it is at 0 K, whether or not that survives to this temperature.", "The force constants were fitted to the forces in 142 randomly displaced supercells, with Born charges found by perturbation theory with r²SCAN.", "The strongest bonds set the cubic forces' share, which says little of a loosely held atom.", "The carriers' medians are weighted by the heat that each mode carries, and that of the free path needn't be the product of the other two. These medians follow whichever modes still carry the heat, so more scattering can raise them.", "Branches are counted from the lowest at each wavevector.", "The phonons' mesh has 810 wavevectors, and a listed mode's share of the heat is that of all its equivalent wavevectors together. The modes nearest Γ also stand for the longer waves that the mesh misses, so their shares, and those of the lowest frequencies, depend on the mesh.", "Tunnelling between branches is in the conductivity, and is left out of the shares of the heat and of the medians.", "An element's sites are numbered in the order in which the structure lists them.", "Wavevectors q are in the reciprocal axes of the conventional cell. After ≡ comes the shortest equivalent one.", "The remaining notes are on the crystal's structure and ground state.", "The gap in r²SCAN+rVV10 is typically 20 to 30% too narrow, by our tests."], "structure": {"cell": {"a": 4.49, "b": 17.116, "c": 7.728}, "sites": [["Sr", "4a", 0, 0.0436, 0], ["Sr", "4a", 0, 0.2034, 0.3419], ["Ca", "4a", 0, 0.4033, 0.1477], ["P", "4a", 0, 0.1792, 0.7453], ["P", "4a", 0, 0.4407, 0.7902]], "relaxed_in": "r²SCAN+rVV10", "starting_structure": "a calculated one, made by putting other elements into a structure from the Materials Project or the Crystallography Open Database and relaxing it with the learned potential PET-OMat"}, "values": {"conductivity_W_per_m_K": 2.0, "conductivity_by_axis_W_per_m_K": {"a": 2.4, "b": 1.8, "c": 1.8}, "isotopically_pure_conductivity_W_per_m_K": 2.0, "conductivity_in_100_nm_grains_W_per_m_K": 1.4, "conductivity_by_axis_within_one_100_nm_grain_W_per_m_K": {"a": 1.7, "b": 1.1, "c": 1.2}, "frequency_below_which_heat_is_carried_in_100_nm_grains_cm-1": {"50%": 47, "90%": 172}, "percent_of_heat_by_the_lowest_three_branches_in_100_nm_grains": 67, "lattice_thermal_diffusivity_mm2_per_s": 1.5, "isochoric_heat_capacity_MJ_per_m3_K": 1.31, "heat_carriers": {"median_free_path_nm": 41, "median_speed_km_per_s": 2.5, "median_lifetime_ps": 13, "percent_of_heat_capacity_that_carries_half_the_heat": 0.54}, "frequency_below_which_heat_is_carried_cm-1": {"50%": 38, "90%": 137}, "percent_of_heat_by_frequency_cm-1": {"0 to 20": 18, "20 to 40": 36, "40 to 60": 20, "60 to 80": 6, "80 to 100": 6, "100 to 120": 3, "120 to 140": 1, "140 to 160": 2, "160 to 180": 2, "180 to 200": 1, "over 200": 5}, "percent_of_heat_by_branch": {"1": 28, "2": 23, "3": 27, "4": 2, "5": 2, "6": 1, "7 to 30": 17}, "modes_that_carry_the_most_heat": [{"branch": 3, "at": "q = (1/15, 0, 0)", "equivalent_wavevectors": 2, "frequency_cm-1": 26, "speed_km_per_s": 5.1, "lifetime_ps": 40, "percent_of_heat": 3.3}, {"branch": 3, "at": "q = (0, 1/3, 0)", "equivalent_wavevectors": 2, "frequency_cm-1": 30, "speed_km_per_s": 4.5, "lifetime_ps": 35, "percent_of_heat": 3.2}, {"branch": 3, "at": "q = (0, 1/3, 1/9)", "equivalent_wavevectors": 4, "frequency_cm-1": 38, "speed_km_per_s": 4.4, "lifetime_ps": 23, "percent_of_heat": 2.9}, {"branch": 3, "at": "q = (0, 0, 1/9)", "equivalent_wavevectors": 2, "frequency_cm-1": 19, "speed_km_per_s": 3.9, "lifetime_ps": 61, "percent_of_heat": 2.7}, {"branch": 1, "at": "q = (1/15, 0, 1/9)", "equivalent_wavevectors": 4, "frequency_cm-1": 17, "speed_km_per_s": 2.3, "lifetime_ps": 90, "percent_of_heat": 2.7}, {"branch": 2, "at": "q = (1/15, 1/3, 1/9)", "equivalent_wavevectors": 8, "frequency_cm-1": 27, "speed_km_per_s": 2.7, "lifetime_ps": 30, "percent_of_heat": 2.6}, {"branch": 1, "at": "q = (0, 0, 1/9)", "equivalent_wavevectors": 2, "frequency_cm-1": 14, "speed_km_per_s": 2.8, "lifetime_ps": 120, "percent_of_heat": 2.6}, {"branch": 3, "at": "q = (1/15, 0, 1/9)", "equivalent_wavevectors": 4, "frequency_cm-1": 34, "speed_km_per_s": 4.9, "lifetime_ps": 17, "percent_of_heat": 2.3}], "heat_capacity_weighted_anharmonic_linewidth_percent_of_frequency": 2.3, "cubic_forces_at_classical_thermal_displacements_percent_of_harmonic": 17, "four_phonon_percent_of_heat_carrying_phonons_scattering": 5, "tunnelling_percent_of_conductivity": 8}, "ground_state": {"method": "r²SCAN+rVV10", "program": "dft", "energy_above_hull_meV_per_atom": 23, "magnetic_order": "none"}, "notes_on_the_results": {"notes": ["The conductivity would be 5% higher without four-phonon scattering, and 1% lower in the relaxation-time approximation.", "Our own correction for the longest sound waves, which phono3py's mesh samples poorly, gives 14% of the conductivity.", "The grains' walls are taken to scatter every phonon. The conductivity in grains includes 0.15 W/(m K) of tunnelling, which was calculated again with the walls' scattering added to the modes' widths. The values by axis within one grain include tunnelling.", "Tunnelling isn't calculated again for the mean values without four-phonon scattering and with one isotope of each element, but is held at 0.15 W/(m K).", "By the fitted force constants, the lowest optical mode at Γ is 76 cm⁻¹, with 78% of its kinetic energy on Sr (51% on Sr2 and 27% on Sr1) and 13% on Ca; and the lowest mode of the waves that double the cell, at q = (1, 0, 1/2) ≡ (0, 1, 1/2), is 42 cm⁻¹, with 72% of its kinetic energy on Sr (46% on Sr2 and 25% on Sr1), 17% on P (11% on P1) and 12% on Ca. A mode can be low because its atoms are heavy, so these shares needn't show which atom is held most loosely.", "A separate calculation of its harmonic spectrum, by frozen waves, found no imaginary mode at its own wavevectors."]}, "run_times": {"this_property": ["Drawing of randomly displaced supercells: 2 s on 4 vCPUs (AMD EPYC).", "r²SCAN+rVV10 single point, 146 runs: from 5 s (40 atoms, 4 k-points) to 20 s (50 atoms, 8 k-points) on 16 vCPUs (AMD EPYC), summing to 27 min.", "r²SCAN DFPT permittivity and Born charges with their ground state (10 atoms, 48 k-points, 384-point k-mesh for the density and further k-points of its own for the field's response): 58 s on 16 vCPUs (AMD EPYC).", "phono3py and FourPhonon, phonon Boltzmann transport with three-phonon scattering and randomly sampled four-phonon processes, after a fit of force constants to given forces (10 atoms, 810 three-phonon q-points): 3.3 min on 16 vCPUs (AMD EPYC).", "Together these used 8.3 vCPU-hours."]}}